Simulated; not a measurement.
{"formula": "Ba4CaTi5O15", "space_group": "P4/mmm", "property": "dielectric response", "method": {"name": "r²SCAN perturbation theory, at 0 K", "program": "dft", "known_error": "In our tests against measurements, in r²SCAN, electronic permittivities over 5, in transition metals' compounds, were typically 16% too high (12 crystals)."}, "notes": ["The indices and the reflectance, at normal incidence, hold well below the gap and above the vibrations, and the polarisability is by Clausius and Mossotti's relation. A single permittivity is a mean over directions, and the single index and the reflectance follow from the mean electronic permittivity. The principal indices are listed lowest first, and the birefringence is their spread.", "Tensors have x along a and y in the plane of a and b, and a Born tensor is that of the atom at its site's listed position, with a row for each direction of the field. An element's sites are numbered in the structure's order.", "The listed frequencies are harmonic, at Γ and transverse, with each degenerate set given once, and a negative one is imaginary. Stability away from Γ wasn't calculated.", "The remaining notes are on the crystal's structure and ground state.", "The gap in r²SCAN is typically 20 to 30% too narrow, by our tests."], "structure": {"cell": {"a": 3.967, "c": 19.827}, "sites": [["Ba", "2g", 0, 0, 0.196], ["Ba", "2g", 0, 0, 0.3988], ["Ca", "1a", 0, 0, 0], ["Ti", "1d", 0.5, 0.5, 0.5], ["Ti", "2h", 0.5, 0.5, 0.095], ["Ti", "2h", 0.5, 0.5, 0.2975], ["O", "1c", 0.5, 0.5, 0], ["O", "2e", 0, 0.5, 0.5], ["O", "2h", 0.5, 0.5, 0.1966], ["O", "2h", 0.5, 0.5, 0.3988], ["O", "4i", 0, 0.5, 0.0925], ["O", "4i", 0, 0.5, 0.2974]], "relaxed_in": "r²SCAN", "starting_structure": "a calculated one from the Materials Project"}, "values": {"static_permittivity": null, "electronic_permittivity": 5.95, "ionic_permittivity": null, "refractive_index": 2.44, "principal_refractive_indices": [2.439, 2.439, 2.442], "birefringence": 0.003, "reflectance_below_the_gap": 0.175, "electronic_polarisability_Å3_per_formula_unit": 46.4, "static_permittivity_tensor": null, "electronic_permittivity_tensor": [[5.95, 0, 0], [0, 5.95, 0], [0, 0, 5.96]], "born_charges_e": [{"site": "Ba1", "mean": 2.75, "tensor": [[2.75, 0, 0], [0, 2.75, 0], [0, 0, 2.74]]}, {"site": "Ba2", "mean": 2.74, "tensor": [[2.75, 0, 0], [0, 2.75, 0], [0, 0, 2.73]]}, {"site": "Ca", "mean": 2.52, "tensor": [[2.52, 0, 0], [0, 2.52, 0], [0, 0, 2.51]]}, {"site": "Ti1", "mean": 7.18, "tensor": [[7.26, 0, 0], [0, 7.26, 0], [0, 0, 7.03]]}, {"site": "Ti2", "mean": 7.17, "tensor": [[7.04, 0, 0], [0, 7.04, 0], [0, 0, 7.44]]}, {"site": "Ti3", "mean": 7.18, "tensor": [[7.25, 0, 0], [0, 7.25, 0], [0, 0, 7.04]]}, {"site": "O1", "mean": -3.35, "tensor": [[-1.87, 0, 0], [0, -1.87, 0], [0, 0, -6.31]]}, {"site": "O2", "mean": -3.32, "tensor": [[-5.76, 0, 0], [0, -2.11, 0], [0, 0, -2.1]]}, {"site": "O3", "mean": -3.3, "tensor": [[-2.16, 0, 0], [0, -2.16, 0], [0, 0, -5.59]]}, {"site": "O4", "mean": -3.29, "tensor": [[-2.15, 0, 0], [0, -2.15, 0], [0, 0, -5.56]]}, {"site": "O5", "mean": -3.23, "tensor": [[-5.59, 0, 0], [0, -2.05, 0], [0, 0, -2.05]]}, {"site": "O6", "mean": -3.32, "tensor": [[-5.75, 0, 0], [0, -2.11, 0], [0, 0, -2.11]]}], "infrared_active_frequencies_cm-1": [-198, -194, -181, -164, 78, 88, 112, 145, 163, 179, 185, 200, 206, 243, 264, 307, 334, 454, 476, 477, 486, 500, 526, 652, 844], "permittivity_that_each_adds": null, "other_optical_frequencies_cm-1": [-175, -117, 71, 103, 110, 149, 167, 190, 217, 266, 275, 287, 303, 311, 318, 329, 343, 461, 476, 489, 538, 647, 660], "highest_polar_longitudinal_frequency_cm-1": 872}, "ground_state": {"method": "r²SCAN", "program": "dft", "energy_above_hull_meV_per_atom": 22, "magnetic_order": "none"}, "notes_on_the_results": {"notes": ["The static permittivity is too unsure to count as a result. A vibration at Γ is imaginary, at 198i cm⁻¹, so in r²SCAN the crystal would distort, unless zero-point motion or heat holds it. The ions' response holds only at a minimum. Moving the atoms along the vibration at 198i cm⁻¹ would lower the space group to P4mm. From the electrons and the real vibrations alone, the static permittivity would be 12.1 in the plane of a and b and 8.78 along c, with a mean of 11.0. That leaves out a polar vibration that came out imaginary or at zero, so a real crystal's value may be far higher for a field along that vibration's dipole.", "The lowest optical vibration's kinetic energy is 56% O and 42% Ti, and the highest one's 89% O.", "By site, the lowest vibration's kinetic energy is 19% Ti3, 17% O4, 17% O3, 13% Ti2 and 10% Ti1.", "The structure's symmetry forbids piezoelectricity."]}, "run_times": {"this_property": ["r²SCAN DFPT Γ-point phonons, permittivity and Born charges with their ground state (25 atoms, 50 k-points, further k-points of its own for the field's response): 78 s on 16 vCPUs (AMD EPYC)."]}}